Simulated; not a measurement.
{"formula": "CdAs2", "space_group": "I4_122", "property": "shifts of the vibrations at Γ with pressure", "method": {"name": "harmonic modes at Γ, from force constants by displacements in r²SCAN+rVV10, in cells with 2% less and more volume, with the shape and atoms relaxed", "program": "The DFT code, with our own scripts for the modes and their slopes", "known_error": "In our tests on 14 insulators without moments, half of 62 measured slopes, all under 10 cm⁻¹ per GPa, were met within 0.4, and nine in ten within 1.1."}, "notes": ["A Grüneisen parameter is −d ln ν/d ln V, and a slope is that times the frequency over the bulk modulus, both at zero pressure and 0 K.", "In our tests, two codes' Grüneisen parameters differed by up to 0.15 for lines above 170 cm⁻¹, and mostly by up to 0.4 for those from 90 to 150, and none under 90 was compared. For a line near 90 cm⁻¹ that pressure softens fast, they were −5.9 and −4.4.", "Polar modes are taken at their transverse frequencies."], "caution": "The crystal's structure or ground state is in some doubt; see the notes after the results.", "values": {"highest_mode_slope_cm-1_per_GPa": 3.7, "highest_mode_gruneisen_parameter": 0.68, "least_gruneisen_parameter_of_modes_from_50_cm-1": -0.7, "modes": [{"frequency_cm-1": 50, "symmetry": "E", "allowed_in": "Raman and infrared", "gruneisen_parameter": -0.7, "slope_cm-1_per_GPa": -0.7, "kinetic_energy_and_motion": "Cd 66%, As 34%"}, {"frequency_cm-1": 82, "symmetry": "A2", "allowed_in": "infrared", "gruneisen_parameter": 0.3, "slope_cm-1_per_GPa": 0.5, "kinetic_energy_and_motion": "As 73%, Cd 27%"}, {"frequency_cm-1": 112, "symmetry": "B1", "allowed_in": "Raman", "gruneisen_parameter": 1.2, "slope_cm-1_per_GPa": 3.0, "kinetic_energy_and_motion": "Cd 73%, As 27%"}, {"frequency_cm-1": 119, "symmetry": "E", "allowed_in": "Raman and infrared", "gruneisen_parameter": 1.2, "slope_cm-1_per_GPa": 3.0, "kinetic_energy_and_motion": "Cd 79%, As 21%"}, {"frequency_cm-1": 140, "symmetry": "B1", "allowed_in": "Raman", "gruneisen_parameter": 0.5, "slope_cm-1_per_GPa": 1.4, "kinetic_energy_and_motion": "As 73%, Cd 27%"}, {"frequency_cm-1": 189, "symmetry": "B2", "allowed_in": "Raman", "gruneisen_parameter": 1.11, "slope_cm-1_per_GPa": 4.5, "kinetic_energy_and_motion": "As 100%"}, {"frequency_cm-1": 192, "symmetry": "A2", "allowed_in": "infrared", "gruneisen_parameter": 2.35, "slope_cm-1_per_GPa": 9.7, "kinetic_energy_and_motion": "As 70%, Cd 30%"}, {"frequency_cm-1": 198, "symmetry": "E", "allowed_in": "Raman and infrared", "gruneisen_parameter": 1.18, "slope_cm-1_per_GPa": 5.0, "kinetic_energy_and_motion": "As 89%"}, {"frequency_cm-1": 223, "symmetry": "A1", "allowed_in": "Raman", "gruneisen_parameter": 0.27, "slope_cm-1_per_GPa": 1.3, "kinetic_energy_and_motion": "As 100%; stretches As–As"}, {"frequency_cm-1": 246, "symmetry": "E", "allowed_in": "Raman and infrared", "gruneisen_parameter": 0.49, "slope_cm-1_per_GPa": 2.6, "kinetic_energy_and_motion": "As 98%; stretches As–As"}, {"frequency_cm-1": 258, "symmetry": "B2", "allowed_in": "Raman", "gruneisen_parameter": 0.68, "slope_cm-1_per_GPa": 3.7, "kinetic_energy_and_motion": "As 100%; stretches As–As"}], "bulk_modulus_GPa": 47, "percent_change_of_axes_for_1_percent_of_volume": {"a": 0.42, "c": 0.16}}, "structure": {"cell": {"a": 7.98, "c": 4.693}, "sites": [["Cd", "4a", 0, 0, 0], ["As", "8f", 0.4397, 0.25, 0.125]], "relaxed_in": "r²SCAN+rVV10", "starting_structure": "a calculated one from the Materials Project"}, "ground_state": {"method": "r²SCAN+rVV10", "program": "dft", "energy_above_hull_meV_per_atom": 0, "magnetic_order": "none"}, "notes_on_the_results": {"notes": ["A separate calculation of its harmonic spectrum, by frozen waves, found no imaginary mode at its own wavevectors.", "The remaining notes are on the crystal's structure and ground state.", "At its size, the gap in r²SCAN+rVV10 is typically 20 to 40% too narrow, by our tests, and can be under half the real one."]}, "run_times": {"this_property": ["r²SCAN+rVV10 relaxation in a fixed cell, 5 runs (6 atoms, 256 k-points): from 25 s (1 step) to 66 s (3 steps) on 4 vCPUs (Intel Xeon), summing to 3.8 min.", "r²SCAN+rVV10 finite-difference Γ-point phonons with their ground state, 4 runs (6 atoms): from 84 s (160 k-points) to 2.5 min (768 k-points) on 16 vCPUs, summing to 8.1 min.", "Together these used 2.4 vCPU-hours."]}}